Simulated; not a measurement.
{"material": "amorphous SiO₂/largely crystalline HfO₂ with an oxide layer of Rb", "family": "dipole layers between amorphous silica and largely crystalline hafnia", "design": {"dopant": "Rb", "codopant": null, "share": 50}, "added_cations_1e14_per_cm2": {"Rb": 7.26}, "method": "Learned potentials made this structure. NEP89 quenched the two films, and PET-MAD relaxed them, and then, with every mass set to 25 u, melted the middle of the stack at 5000 K, held it at 3200 K for 4.5 ps, cooled it to 1400 K in 9 ps and then to 100 K, and relaxed it. r²SCAN at 500 eV (PAW, Γ point, dipole correction) then relaxed it for up to 12 steps, towards 0.12 eV/Å. Atoms tagged 0 stayed where the potentials put them, and those tagged 2 moved as one body. The undoped stacks' and crystalline oxides' values were calculated beforehand in the DFT code, with the same PAW files. A threshold shift is the vacuum step of a blank, which is the same stack with a layer of HfO₂, less this stack's.", "check_against_measurements": "This method missed its check: for six elements, differences between mean shifts were 0.32 V off, where 0.25 was allowed and predicting no change gives 0.44. That supports a large change's direction, and not its size. The other quantities are unchecked. No measured shift was compared for Rb.", "limits": "There is no silicon channel, gate metal or fixed charge, and the layer was put at the interface by hand. The potentials have no explicit long-range electrostatics. PET-MAD's energies favour large dipoles more than r²SCAN's do, so it probably exaggerates differences between layers. The slab's free faces can set its gap. The melt's height is fixed by an assumed volume for each oxide, which the added thickness mostly repeats.", "note": "This is one small glass. Its step scatters from glass to glass by 0.6 to 1.2 V, depending on the layer, so only the mean of many is a prediction. A state's shares are as the DFT code divides it among the atoms, and another division would give other shares.", "zero_of_the_shifts": "The blank only adds HfO₂ to HfO₂, which should shift nothing, yet its vacuum step lies 0.26 ± 0.05 V from that of the stack with no layer, for an unknown cause. So the zero of these shifts is unsure by about that much, and those from the blank were mostly more negative than the measured ones.", "threshold_shift_of_all_cells_V": {"mean": -2.166, "standard_error": 0.126, "cells": 112, "mean_from_the_stack_with_no_layer": -1.906}, "r2SCAN": {"vacuum_step_hafnia_less_silica_eV": -1.074, "slab_gap_eV": 3.369, "highest_filled_state_shares": {"Si": 0.05, "O": 0.93, "Hf": 0.0, "Rb": 0.02}, "lowest_empty_state_shares": {"Si": 0.01, "O": 0.43, "Hf": 0.25, "Rb": 0.31}, "threshold_shift_V": -0.322, "largest_force_left_eV_per_angstrom": 0.113, "dopants": {"Rb": {"effective_coordination_number": 5.02, "oxygen_bond_angstrom": 2.853, "share_of_its_oxygens_on_Si": 0.59, "share_of_its_oxygens_on_Hf": 0.47}}, "Si_O_Si_bridges": 46, "oxygens_on_one_Si": 5, "O_O_bonds": 0}, "structure_from_the_learned_potentials": {"cell_angstrom": [10.5, 10.5, 29.0], "elements": "Si O O Si O O O O O O O O O O Si O O O O Si O Si O Si O O O Si O O Si O Si Si O O O O O Si O O Si Si Si Si Si O O O O O O Si Si O O O Si Si Si Si O O O O O O Si Si O O O O Hf O O Hf Hf O O Hf O O O O O Hf Hf O O Hf Hf O O Hf O O O O O Hf O O O Hf Hf Hf O O Hf O O O Hf O O O O O O O O Hf O Hf Hf Hf Hf O O O O O O O O Hf Hf Hf Hf O O O Rb O Rb Rb Rb Rb Rb O Rb O O Rb", "tags": "100111110011010010000000101011011001100100010100000110010011110011111001221221222221111112221121211121212221121212221122112211212111221212221111111111111111", "positions_angstrom": [[5.42, 5.336, 9.836], [6.033, 1.217, 6.185], [3.886, 8.082, 8.501], [3.246, 4.194, 11.785], [9.323, 4.459, 11.523], [0.227, 6.658, 11.68], [10.382, 0.658, 9.494], [6.87, 4.584, 10.252], [4.447, 2.524, 7.912], [1.002, 2.716, 5.149], [3.042, 2.605, 12.262], [7.602, 2.433, 11.446], [8.086, 0.843, 7.871], [1.613, 7.864, 9.738], [3.244, 1.565, 8.442], [6.092, 9.52, 7.718], [1.625, 4.505, 11.478], [9.304, 9.105, 7.92], [6.905, 5.936, 5.914], [1.547, 9.244, 5.752], [5.449, 5.414, 8.164], [9.769, 4.477, 8.381], [0.288, 3.91, 7.281], [2.596, 6.413, 5.875], [6.232, 0.345, 12.241], [10.462, 9.365, 5.473], [8.485, 10.063, 10.291], [6.982, 0.121, 6.888], [3.786, 4.88, 13.089], [4.163, 4.399, 10.431], [2.14, 1.703, 5.763], [7.421, 1.701, 14.089], [3.134, 8.641, 13.696], [4.805, 9.402, 8.689], [7.857, 9.764, 5.819], [8.934, 3.364, 9.218], [2.288, 8.051, 12.406], [8.753, 5.523, 7.691], [1.642, 5.239, 5.277], [2.449, 1.398, 11.358], [5.622, 3.816, 6.013], [9.032, 7.354, 5.856], [8.516, 5.862, 6.127], [7.584, 1.249, 12.58], [4.952, 2.414, 6.361], [10.026, 0.158, 11.105], [9.152, 8.893, 6.285], [4.192, 6.049, 5.856], [2.104, 0.169, 5.211], [2.278, 7.878, 5.17], [9.487, 4.816, 5.266], [2.654, 1.928, 9.859], [0.092, 9.164, 11.446], [5.515, 5.344, 6.528], [2.284, 7.912, 8.253], [5.292, 9.501, 10.24], [2.138, 6.531, 7.43], [2.01, 1.713, 7.399], [9.056, 10.464, 8.839], [1.128, 7.976, 11.289], [0.236, 5.17, 11.042], [8.141, 3.682, 10.618], [3.814, 0.082, 8.279], [1.738, 9.137, 7.356], [0.134, 5.332, 9.444], [9.084, 0.582, 12.434], [5.509, 6.726, 10.538], [0.93, 1.035, 11.716], [4.956, 9.992, 11.746], [0.465, 4.179, 5.691], [3.65, 2.209, 5.414], [4.634, 8.957, 13.004], [7.414, 10.159, 23.785], [2.166, 3.148, 23.802], [7.642, 8.361, 19.59], [2.166, 10.152, 23.79], [4.609, 6.645, 23.851], [2.556, 8.328, 19.731], [6.038, 3.148, 22.311], [9.853, 3.152, 23.848], [7.413, 3.155, 23.778], [0.793, 10.153, 22.319], [9.855, 6.655, 23.842], [8.994, 4.849, 18.082], [9.077, 1.528, 18.066], [0.693, 7.032, 16.42], [1.051, 1.55, 18.249], [5.076, 2.842, 18.446], [7.784, 5.04, 19.812], [2.166, 6.655, 23.801], [4.609, 3.142, 23.846], [0.795, 3.154, 22.327], [2.356, 4.998, 19.772], [8.788, 10.149, 19.838], [10.178, 4.902, 22.033], [5.002, 10.097, 18.56], [2.202, 8.4, 21.839], [8.846, 3.148, 20.078], [1.048, 10.279, 20.148], [1.089, 8.454, 18.412], [7.45, 8.402, 21.834], [10.355, 6.711, 18.311], [10.177, 8.404, 22.027], [3.607, 10.075, 20.048], [2.205, 4.905, 21.846], [8.708, 8.403, 23.416], [3.458, 1.395, 23.424], [7.729, 1.366, 19.692], [1.075, 4.814, 18.231], [7.452, 4.91, 21.83], [2.418, 1.384, 19.698], [4.609, 10.145, 23.849], [6.362, 8.704, 18.052], [9.855, 10.153, 23.842], [8.705, 1.403, 23.413], [7.449, 1.403, 21.827], [8.929, 6.679, 19.898], [6.424, 6.554, 20.075], [10.177, 1.406, 22.029], [4.922, 1.396, 22.027], [3.501, 6.58, 19.432], [3.808, 1.266, 18.109], [4.927, 4.899, 22.036], [3.458, 8.395, 23.424], [6.331, 3.256, 20.012], [1.87, 8.654, 16.339], [8.705, 4.902, 23.416], [10.332, 10.224, 18.428], [6.04, 10.148, 22.316], [3.496, 3.318, 19.626], [3.466, 8.898, 17.702], [0.381, 9.989, 16.477], [2.202, 1.407, 21.839], [4.926, 8.396, 22.033], [1.034, 6.644, 20.173], [7.415, 6.654, 23.795], [6.28, 10.159, 20.211], [0.796, 6.653, 22.324], [6.044, 6.649, 22.321], [3.461, 4.896, 23.429], [10.276, 3.175, 18.684], [5.38, 3.941, 16.956], [2.397, 9.827, 14.521], [1.051, 3.139, 20.259], [1.474, 5.514, 14.351], [6.359, 1.229, 18.148], [8.084, 7.393, 9.948], [7.825, 3.348, 16.014], [0.486, 1.248, 14.436], [4.942, 6.602, 17.056], [7.923, 9.812, 15.834], [3.221, 7.56, 14.908], [4.603, 2.258, 14.532], [9.087, 8.374, 18.051], [3.498, 0.2, 11.643], [5.821, 6.436, 13.116]]}, "structure_after_r2SCAN": {"cell_angstrom": [10.5, 10.5, 29.0], "elements": "Si O O Si O O O O O O O O O O Si O O O O Si O Si O Si O O O Si O O Si O Si Si O O O O O Si O O Si Si Si Si Si O O O O O O Si Si O O O Si Si Si Si O O O O O O Si Si O O O O Hf O O Hf Hf O O Hf O O O O O Hf Hf O O Hf Hf O O Hf O O O O O Hf O O O Hf Hf Hf O O Hf O O O Hf O O O O O O O O Hf O Hf Hf Hf Hf O O O O O O O O Hf Hf Hf Hf O O O Rb O Rb Rb Rb Rb Rb O Rb O O Rb", "tags": "100111110011010010000000101011011001100100010100000110010011110011111001221221222221111112221121211121212221121212221122112211212111221212221111111111111111", "positions_angstrom": [[5.391, 5.365, 9.839], [6.033, 1.217, 6.185], [3.886, 8.082, 8.501], [3.218, 4.197, 11.794], [9.31, 4.483, 11.532], [0.31, 6.648, 11.715], [10.412, 0.657, 9.454], [6.879, 4.678, 10.244], [4.447, 2.524, 7.912], [1.002, 2.716, 5.149], [3.076, 2.6, 12.272], [7.555, 2.474, 11.338], [8.086, 0.843, 7.871], [1.592, 7.877, 9.723], [3.244, 1.565, 8.442], [6.092, 9.52, 7.718], [1.59, 4.427, 11.469], [9.304, 9.105, 7.92], [6.905, 5.936, 5.914], [1.547, 9.244, 5.752], [5.449, 5.414, 8.164], [9.769, 4.477, 8.381], [0.288, 3.91, 7.281], [2.596, 6.413, 5.875], [6.403, 0.356, 12.217], [10.462, 9.365, 5.473], [8.516, 10.084, 10.291], [6.982, 0.121, 6.888], [3.692, 4.926, 13.102], [4.165, 4.406, 10.459], [2.14, 1.703, 5.763], [7.533, 1.898, 14.0], [3.26, 8.914, 13.48], [4.805, 9.402, 8.689], [7.857, 9.764, 5.819], [8.923, 3.376, 9.207], [2.34, 8.19, 12.328], [8.753, 5.523, 7.691], [1.642, 5.239, 5.277], [2.56, 1.39, 11.32], [5.622, 3.816, 6.013], [9.032, 7.354, 5.856], [8.516, 5.862, 6.127], [7.674, 1.363, 12.521], [4.952, 2.414, 6.361], [10.091, 0.162, 11.066], [9.152, 8.893, 6.285], [4.192, 6.049, 5.856], [2.104, 0.169, 5.211], [2.278, 7.878, 5.17], [9.487, 4.816, 5.266], [2.674, 1.998, 9.842], [0.032, 9.13, 11.455], [5.515, 5.344, 6.528], [2.284, 7.912, 8.253], [5.46, 9.5, 10.166], [2.138, 6.531, 7.43], [2.01, 1.713, 7.399], [9.066, 10.472, 8.832], [1.136, 8.0, 11.277], [0.24, 5.174, 11.051], [8.128, 3.745, 10.584], [3.814, 0.082, 8.279], [1.738, 9.137, 7.356], [0.118, 5.339, 9.456], [9.198, 0.749, 12.362], [5.437, 6.753, 10.546], [1.067, 0.92, 11.638], [5.141, 10.045, 11.642], [0.465, 4.179, 5.691], [3.65, 2.209, 5.414], [4.785, 8.975, 12.83], [7.806, 11.199, 23.333], [2.558, 4.188, 23.351], [7.995, 9.408, 19.17], [2.558, 11.192, 23.339], [5.001, 7.684, 23.4], [2.944, 9.374, 19.277], [6.43, 4.188, 21.859], [10.245, 4.191, 23.397], [7.805, 4.195, 23.327], [1.185, 11.193, 21.867], [10.247, 7.695, 23.391], [9.336, 5.855, 17.64], [9.465, 2.554, 17.656], [0.722, 8.043, 15.997], [1.437, 2.602, 17.787], [5.455, 3.879, 17.976], [8.106, 6.051, 19.353], [2.558, 7.695, 23.349], [5.001, 4.182, 23.395], [1.187, 4.194, 21.876], [2.73, 6.034, 19.324], [9.168, 11.202, 19.436], [10.57, 5.942, 21.581], [5.389, 11.129, 18.101], [2.594, 9.44, 21.387], [9.216, 4.186, 19.651], [1.448, 11.298, 19.674], [1.436, 9.406, 17.998], [7.842, 9.442, 21.382], [10.66, 7.692, 17.945], [10.569, 9.444, 21.575], [4.004, 11.125, 19.594], [2.597, 5.945, 21.394], [9.1, 9.443, 22.964], [3.85, 2.435, 22.972], [8.106, 2.398, 19.253], [1.446, 5.849, 17.764], [7.844, 5.95, 21.378], [2.805, 2.424, 19.222], [5.001, 11.185, 23.397], [6.746, 9.734, 17.606], [10.247, 11.193, 23.39], [9.097, 2.443, 22.961], [7.841, 2.443, 21.375], [9.265, 7.682, 19.488], [6.777, 7.597, 19.632], [10.569, 2.446, 21.577], [5.314, 2.436, 21.576], [3.868, 7.613, 18.99], [4.188, 2.296, 17.614], [5.319, 5.939, 21.584], [3.85, 9.434, 22.973], [6.692, 4.303, 19.561], [2.117, 9.494, 15.982], [9.097, 5.942, 22.964], [10.683, 11.246, 18.002], [6.431, 11.188, 21.865], [3.865, 4.352, 19.14], [3.807, 9.919, 17.275], [0.744, 10.962, 16.066], [2.594, 2.447, 21.387], [5.318, 9.436, 21.582], [1.403, 7.642, 19.747], [7.807, 7.694, 23.343], [6.661, 11.187, 19.757], [1.188, 7.693, 21.872], [6.436, 7.689, 21.87], [3.853, 5.936, 22.977], [10.639, 4.207, 18.26], [5.798, 4.944, 16.474], [2.658, 10.303, 14.082], [1.433, 4.182, 19.806], [1.704, 5.897, 14.659], [6.732, 2.279, 17.721], [7.991, 7.455, 9.915], [8.14, 3.937, 15.531], [0.678, 2.121, 14.02], [5.376, 7.616, 16.693], [8.693, 9.867, 15.136], [3.317, 8.036, 14.833], [4.729, 2.364, 14.507], [9.455, 9.423, 17.703], [3.71, 0.276, 11.463], [5.802, 6.391, 13.162]]}, "run_times": ["melt and quench of 2 cells with the learned potential PET-MAD, 64 runs (156 atoms): 2,021 to 5,232 s each on 4 vCPUs (AMD EPYC, Intel Xeon).", "r²SCAN relaxation, 121 runs (156 atoms): 140 to 1,164 s each on 16 vCPUs (AMD EPYC, Intel Xeon).", "HSE06 single point, 4 runs (156 atoms): 389 to 1,005 s each on 16 vCPUs (AMD EPYC, Intel Xeon)."]}